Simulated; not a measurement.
{"formula": "Mn5Ga3Ge2", "space_group": "Cmcm", "property": "magnetic ground state among collinear orders", "method": {"name": "r²SCAN", "program": "dft", "known_error": "On metals of V to Ni other than oxides and halides in our tests, it told rightly whether a magnet has a net moment or is an antiferromagnet in 82 of 96, made strong magnets' net moments 14% too large on average, and gave moments to 13 of 22 that have no magnetic order. Its competing phases and elements may have used any of our builds. Put on one zero, their energies agreed within 0.13 meV per atom in nine of ten, but about one magnetic run in fifty ended in another state."}, "notes": ["The moments are spins alone, and a site's is that within a sphere whose radius is about 0.4 of its atom's shortest bond.", "A label such as Mn1 counts that element's sites, in the structure's order.", "Plain r²SCAN's moments in the antiferromagnetic metals that we tested were about right where the measured ones are large, but 1 to 2 μB too high where those are about 2 μB or less. Plain r²SCAN also gives moments, small or large, to many metals that have no magnetic order.", "r²SCAN's large moments on Mn made several metals' volumes over 5% too large in our tests."], "caution": "Some of these results are doubtful; see the notes after them.", "structure": {"cell": {"a": 4.117, "b": 12.739, "c": 11.651}, "sites": [["Mn", "4c", 0, 0.3408, 0.25], ["Mn", "8f", 0, 0.1576, 0.1346], ["Mn", "8f", 0, 0.4805, 0.6287], ["Ga", "4a", 0, 0, 0], ["Ga", "8f", 0, 0.3274, 0.0193], ["Ge", "4c", 0, 0.7086, 0.25], ["Ge", "4c", 0, 0.9658, 0.25]], "relaxed_in": "r²SCAN", "starting_structure": "a calculated one from the Open Quantum Materials Database"}, "values": {"magnetic_order": "antiferromagnetic", "kind_of_order_is_decided_in_this_method": false, "net_moment_μB_per_formula_unit": 0.0, "site_moments_μB": {"Mn1": [3.52, -3.52], "Mn2": [3.29, -3.29], "Mn3": [3.29, -3.29], "Ga1": [0.1, -0.1], "Ge1": [0.14, -0.14], "Ge2": [0.04, -0.04]}, "list_of_orders": [{"order": "the ground state's order (spins opposed in none of the Mn1–Mn2 pairs at 2.67 Å, all of the Mn1–Mn3 pairs at 2.69 Å and none of the Mn3–Mn3 pairs at 3.11 Å)", "energy_meV_per_magnetic_atom": -8.6}, {"order": "spins opposed in all of the Mn1–Mn2 pairs at 2.67 Å, none of the Mn1–Mn3 pairs at 2.69 Å and none of the Mn3–Mn3 pairs at 3.11 Å", "energy_meV_per_magnetic_atom": -0.3}, {"order": "parallel spins", "energy_meV_per_magnetic_atom": 0}]}, "ground_state": {"method": "r²SCAN", "program": "dft", "energy_above_hull_meV_per_atom": 86}, "notes_on_the_results": {"notes": ["By their coarse meshes of k-points, the list's energies can be several meV off.", "The magnetic order is undecided, since the lowest states are too close to rank with confidence. One of them has a net moment of 2.1 μB per formula unit, and the values are for another. Spins are opposed in all of the Mn1–Mn3 pairs at 2.68 Å and in none of the Mn2–Mn2 pairs at 2.69 Å.", "This is the lowest state found from 79 collinear starts. The list's distances and energies, per Mn, are from rougher runs with fewer k-points, on the structure relaxed from parallel spins. With the two compared states relaxed and with the full k-points, this state lies 15.1 meV per Mn below parallel spins. The list leaves out further states, from +2.2 up."]}}